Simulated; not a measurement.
{"series": "A film of wurtzite AlN (0001), 8 cation planes thick, at the polar bulk's lattice, between two like electrodes, with 1/3 N removed for each outermost cation at the top face", "what_changes": "both electrodes", "about": "These values are gathered from the members' own records, and the series may have further members that aren't given here. A pair of members is compared in the methods that have both. The methods disagree on it if two put it in opposite orders, each by more than any stated margin, and it's otherwise too close to tell if one is within that margin. Signs are counted likewise. A percentage is null where the mean size is within the margin. Agreement between methods doesn't show that they're right.", "quantities": [{"quantity": "the electron barrier at the top electrode, with the polarisation pointing towards it, with HSE06's band edges, in eV", "methods_and_checks": ["Each is a shorted, periodic stack at 0 K, relaxed in r²SCAN+rVV10 in VASP from one domain, with interfaces that the learned potential PET-MAD proposed. The other methods are single points on that structure. The electrodes are strained onto the film, by amounts and in cells that can differ between members. An alloy is one ordered arrangement. A stack with an electrode of pure Fe, Co or Ni has collinear spin, and any other has no spin, even if it's magnetic. A barrier is the distance from the Fermi level to the film's band edge, extrapolated to its outermost cations along the straight line of the electrostatic potential at its middle's atoms, whose slope is the field. In a polar (001) fluorite that line is fitted with a tail from each face, which falls to 31% a plane, so its field is the one that the middle would have without the faces' distortions. The values with HSE06's edges are r²SCAN+rVV10's, moved by HSE06's shift of the edge in the film's bulk, so for one bulk their changes are r²SCAN+rVV10's own. These ideal interfaces miss our marks against measured ones, which are rough, oxidised and full of defects. Our 52 barriers with HSE06's edges are a mean of 0.6 eV (28%) off, counting three that we couldn't calculate as wholly wrong, and their changes between electrodes 0.47 eV (94%), with 71% of signs right. In GaN the Fermi level always came out too near the valence band, by up to 1.2 eV. In our own tests, HSE06 in the whole stack differed from its edges alone by a mean of 0.15 eV, and by up to 0.7 (25%). An electrode twice as thick moved two stacks' barriers by up to 0.07 eV (3%), and Quantum ESPRESSO matched VASP's PBEsol barriers to a mean of 0.01 eV (under 1%). Faces of nearly the same energy can have very different barriers, and the search can miss a lower one. Between HfO₂, Hf₀.₅Zr₀.₅O₂ and ZrO₂ on one electrode, beyond the usual shift between those films, 30% of the barriers differed by over 0.25 eV (14% of their mean), and the worst by 2.5 eV, which can reverse the change on switching. So such a difference may come from the face that was found, and not from the film or electrode."], "members": [{"member": "Pt(111)", "note": "Its cell has 25 Å², with an electrode strained by up to 3%. It has doubts on a distorted electrode.", "HSE06's edges on r²SCAN+rVV10's line-up": 1.5}, {"member": "Ru(0001)", "note": "Its cell has 25 Å², with an electrode strained by up to 1%. The film is reconstructed at the face that the polarisation points towards, which can move a barrier by several tenths of an eV. It has doubts on the k-mesh and a band edge that may pin a lower method.", "HSE06's edges on r²SCAN+rVV10's line-up": 0.54}, {"member": "Ti-ended TiN(111)", "note": "Its cell has 25 Å², with an electrode strained by up to 4%. The film is reconstructed at the face that the polarisation points towards, which can move a barrier by several tenths of an eV. It has doubts on spin.", "HSE06's edges on r²SCAN+rVV10's line-up": 2.0}]}, {"quantity": "the electron barrier at the top electrode, with the polarisation pointing towards it, in eV", "methods_and_checks": ["Each is a shorted, periodic stack at 0 K, relaxed in r²SCAN+rVV10 in VASP from one domain, with interfaces that the learned potential PET-MAD proposed. The other methods are single points on that structure. The electrodes are strained onto the film, by amounts and in cells that can differ between members. An alloy is one ordered arrangement. A stack with an electrode of pure Fe, Co or Ni has collinear spin, and any other has no spin, even if it's magnetic. A barrier is the distance from the Fermi level to the film's band edge, extrapolated to its outermost cations along the straight line of the electrostatic potential at its middle's atoms, whose slope is the field. In a polar (001) fluorite that line is fitted with a tail from each face, which falls to 31% a plane, so its field is the one that the middle would have without the faces' distortions. These ideal interfaces miss our marks against measured ones, which are rough, oxidised and full of defects. Our 52 barriers with HSE06's edges are a mean of 0.6 eV (28%) off, counting three that we couldn't calculate as wholly wrong, and their changes between electrodes 0.47 eV (94%), with 71% of signs right. In GaN the Fermi level always came out too near the valence band, by up to 1.2 eV. In our own tests, HSE06 in the whole stack differed from its edges alone by a mean of 0.15 eV, and by up to 0.7 (25%). An electrode twice as thick moved two stacks' barriers by up to 0.07 eV (3%), and Quantum ESPRESSO matched VASP's PBEsol barriers to a mean of 0.01 eV (under 1%). Faces of nearly the same energy can have very different barriers, and the search can miss a lower one. Between HfO₂, Hf₀.₅Zr₀.₅O₂ and ZrO₂ on one electrode, beyond the usual shift between those films, 30% of the barriers differed by over 0.25 eV (14% of their mean), and the worst by 2.5 eV, which can reverse the change on switching. So such a difference may come from the face that was found, and not from the film or electrode."], "members": [{"member": "Pt(111)", "note": "Its cell has 25 Å², with an electrode strained by up to 3%. It has doubts on a distorted electrode.", "r²SCAN+rVV10": 1.41, "PBEsol": 1.09, "LDA": 1.15, "RPBE": 1.15, "TASK": 1.96}, {"member": "Ru(0001)", "note": "Its cell has 25 Å², with an electrode strained by up to 1%. The film is reconstructed at the face that the polarisation points towards, which can move a barrier by several tenths of an eV. It has doubts on the k-mesh and a band edge that may pin a lower method.", "r²SCAN+rVV10": 0.44, "PBEsol": 0.18, "LDA": 0.23, "RPBE": 0.18, "TASK": 1.01}, {"member": "Ti-ended TiN(111)", "note": "Its cell has 25 Å², with an electrode strained by up to 4%. The film is reconstructed at the face that the polarisation points towards, which can move a barrier by several tenths of an eV. It has doubts on spin.", "r²SCAN+rVV10": 1.91, "PBEsol": 1.5, "LDA": 1.58, "RPBE": 1.61, "TASK": 2.63}], "agreement": {"margin": 0.05, "all methods": {"on_each_member's_sign": {"agree": 3, "disagree": 0}, "on_each_pair's_order": {"agree": 3, "disagree": 0}}, "PBEsol against r²SCAN+rVV10": {"on_each_member's_sign": {"agree": 3, "disagree": 0}, "on_each_pair's_order": {"agree": 3, "disagree": 0}, "mean_difference": -0.33, "mean_absolute_difference_as_percent_of_the_mean_size": 26.3, "mean_absolute_difference_in_changes_between_members_as_percent_of_their_mean_size": 10.2}, "LDA against r²SCAN+rVV10": {"on_each_member's_sign": {"agree": 3, "disagree": 0}, "on_each_pair's_order": {"agree": 3, "disagree": 0}, "mean_difference": -0.267, "mean_absolute_difference_as_percent_of_the_mean_size": 21.3, "mean_absolute_difference_in_changes_between_members_as_percent_of_their_mean_size": 8.2}, "RPBE against r²SCAN+rVV10": {"on_each_member's_sign": {"agree": 3, "disagree": 0}, "on_each_pair's_order": {"agree": 3, "disagree": 0}, "mean_difference": -0.273, "mean_absolute_difference_as_percent_of_the_mean_size": 21.8, "mean_absolute_difference_in_changes_between_members_as_percent_of_their_mean_size": 2.7}, "TASK against r²SCAN+rVV10": {"on_each_member's_sign": {"agree": 3, "disagree": 0}, "on_each_pair's_order": {"agree": 3, "disagree": 0}, "mean_difference": 0.613, "mean_absolute_difference_as_percent_of_the_mean_size": 48.9, "mean_absolute_difference_in_changes_between_members_as_percent_of_their_mean_size": 11.6}}}, {"quantity": "the electron barrier at the top electrode, with the polarisation pointing away from it, with HSE06's band edges, in eV", "methods_and_checks": ["Each is a shorted, periodic stack at 0 K, relaxed in r²SCAN+rVV10 in VASP from one domain, with interfaces that the learned potential PET-MAD proposed. The other methods are single points on that structure. The electrodes are strained onto the film, by amounts and in cells that can differ between members. An alloy is one ordered arrangement. A stack with an electrode of pure Fe, Co or Ni has collinear spin, and any other has no spin, even if it's magnetic. A barrier is the distance from the Fermi level to the film's band edge, extrapolated to its outermost cations along the straight line of the electrostatic potential at its middle's atoms, whose slope is the field. In a polar (001) fluorite that line is fitted with a tail from each face, which falls to 31% a plane, so its field is the one that the middle would have without the faces' distortions. The values with HSE06's edges are r²SCAN+rVV10's, moved by HSE06's shift of the edge in the film's bulk, so for one bulk their changes are r²SCAN+rVV10's own. These ideal interfaces miss our marks against measured ones, which are rough, oxidised and full of defects. Our 52 barriers with HSE06's edges are a mean of 0.6 eV (28%) off, counting three that we couldn't calculate as wholly wrong, and their changes between electrodes 0.47 eV (94%), with 71% of signs right. In GaN the Fermi level always came out too near the valence band, by up to 1.2 eV. In our own tests, HSE06 in the whole stack differed from its edges alone by a mean of 0.15 eV, and by up to 0.7 (25%). An electrode twice as thick moved two stacks' barriers by up to 0.07 eV (3%), and Quantum ESPRESSO matched VASP's PBEsol barriers to a mean of 0.01 eV (under 1%). Faces of nearly the same energy can have very different barriers, and the search can miss a lower one. Between HfO₂, Hf₀.₅Zr₀.₅O₂ and ZrO₂ on one electrode, beyond the usual shift between those films, 30% of the barriers differed by over 0.25 eV (14% of their mean), and the worst by 2.5 eV, which can reverse the change on switching. So such a difference may come from the face that was found, and not from the film or electrode."], "members": [{"member": "Pt(111)", "note": "Its cell has 25 Å², with an electrode strained by up to 3%. It has doubts on a distorted electrode.", "HSE06's edges on r²SCAN+rVV10's line-up": 2.99}, {"member": "Ru(0001)", "note": "Its cell has 25 Å², with an electrode strained by up to 1%. The film is reconstructed at the face that the polarisation points towards, which can move a barrier by several tenths of an eV. It has doubts on the k-mesh and a band edge that may pin a lower method.", "HSE06's edges on r²SCAN+rVV10's line-up": 2.48}, {"member": "Ti-ended TiN(111)", "note": "Its cell has 25 Å², with an electrode strained by up to 4%. The film is reconstructed at the face that the polarisation points towards, which can move a barrier by several tenths of an eV. It has doubts on spin.", "HSE06's edges on r²SCAN+rVV10's line-up": 1.3}]}, {"quantity": "the electron barrier at the top electrode, with the polarisation pointing away from it, in eV", "methods_and_checks": ["Each is a shorted, periodic stack at 0 K, relaxed in r²SCAN+rVV10 in VASP from one domain, with interfaces that the learned potential PET-MAD proposed. The other methods are single points on that structure. The electrodes are strained onto the film, by amounts and in cells that can differ between members. An alloy is one ordered arrangement. A stack with an electrode of pure Fe, Co or Ni has collinear spin, and any other has no spin, even if it's magnetic. A barrier is the distance from the Fermi level to the film's band edge, extrapolated to its outermost cations along the straight line of the electrostatic potential at its middle's atoms, whose slope is the field. In a polar (001) fluorite that line is fitted with a tail from each face, which falls to 31% a plane, so its field is the one that the middle would have without the faces' distortions. These ideal interfaces miss our marks against measured ones, which are rough, oxidised and full of defects. Our 52 barriers with HSE06's edges are a mean of 0.6 eV (28%) off, counting three that we couldn't calculate as wholly wrong, and their changes between electrodes 0.47 eV (94%), with 71% of signs right. In GaN the Fermi level always came out too near the valence band, by up to 1.2 eV. In our own tests, HSE06 in the whole stack differed from its edges alone by a mean of 0.15 eV, and by up to 0.7 (25%). An electrode twice as thick moved two stacks' barriers by up to 0.07 eV (3%), and Quantum ESPRESSO matched VASP's PBEsol barriers to a mean of 0.01 eV (under 1%). Faces of nearly the same energy can have very different barriers, and the search can miss a lower one. Between HfO₂, Hf₀.₅Zr₀.₅O₂ and ZrO₂ on one electrode, beyond the usual shift between those films, 30% of the barriers differed by over 0.25 eV (14% of their mean), and the worst by 2.5 eV, which can reverse the change on switching. So such a difference may come from the face that was found, and not from the film or electrode."], "members": [{"member": "Pt(111)", "note": "Its cell has 25 Å², with an electrode strained by up to 3%. It has doubts on a distorted electrode.", "r²SCAN+rVV10": 2.9, "PBEsol": 2.43, "LDA": 2.52, "RPBE": 2.5, "TASK": 3.72}, {"member": "Ru(0001)", "note": "Its cell has 25 Å², with an electrode strained by up to 1%. The film is reconstructed at the face that the polarisation points towards, which can move a barrier by several tenths of an eV. It has doubts on the k-mesh and a band edge that may pin a lower method.", "r²SCAN+rVV10": 2.39, "PBEsol": 1.91, "LDA": 2.01, "RPBE": 2.01, "TASK": 3.15}, {"member": "Ti-ended TiN(111)", "note": "Its cell has 25 Å², with an electrode strained by up to 4%. The film is reconstructed at the face that the polarisation points towards, which can move a barrier by several tenths of an eV. It has doubts on spin.", "r²SCAN+rVV10": 1.21, "PBEsol": 0.87, "LDA": 0.95, "RPBE": 0.95, "TASK": 1.84}], "agreement": {"margin": 0.05, "all methods": {"on_each_member's_sign": {"agree": 3, "disagree": 0}, "on_each_pair's_order": {"agree": 3, "disagree": 0}}, "PBEsol against r²SCAN+rVV10": {"on_each_member's_sign": {"agree": 3, "disagree": 0}, "on_each_pair's_order": {"agree": 3, "disagree": 0}, "mean_difference": -0.43, "mean_absolute_difference_as_percent_of_the_mean_size": 19.8, "mean_absolute_difference_in_changes_between_members_as_percent_of_their_mean_size": 8.3}, "LDA against r²SCAN+rVV10": {"on_each_member's_sign": {"agree": 3, "disagree": 0}, "on_each_pair's_order": {"agree": 3, "disagree": 0}, "mean_difference": -0.34, "mean_absolute_difference_as_percent_of_the_mean_size": 15.7, "mean_absolute_difference_in_changes_between_members_as_percent_of_their_mean_size": 7.1}, "RPBE against r²SCAN+rVV10": {"on_each_member's_sign": {"agree": 3, "disagree": 0}, "on_each_pair's_order": {"agree": 3, "disagree": 0}, "mean_difference": -0.347, "mean_absolute_difference_as_percent_of_the_mean_size": 16.0, "mean_absolute_difference_in_changes_between_members_as_percent_of_their_mean_size": 8.3}, "TASK against r²SCAN+rVV10": {"on_each_member's_sign": {"agree": 3, "disagree": 0}, "on_each_pair's_order": {"agree": 3, "disagree": 0}, "mean_difference": 0.737, "mean_absolute_difference_as_percent_of_the_mean_size": 34.0, "mean_absolute_difference_in_changes_between_members_as_percent_of_their_mean_size": 11.2}}}, {"quantity": "the upward polarisation in the film's middle, as a share of the bulk's at the same strain, after relaxing from the upward state", "methods_and_checks": ["Each is a shorted, periodic stack at 0 K, relaxed in r²SCAN+rVV10 in VASP from one domain, with interfaces that the learned potential PET-MAD proposed. The other methods are single points on that structure. The electrodes are strained onto the film, by amounts and in cells that can differ between members. An alloy is one ordered arrangement. A stack with an electrode of pure Fe, Co or Ni has collinear spin, and any other has no spin, even if it's magnetic. The barriers' changes on switching also miss our mark. Eight are a mean of 0.7 eV (130%) from measured ones, which is worse than guessing no change. SrRuO₃'s screening length on BaTiO₃ is 2.1 and 3.4 times two measured ones. An electrode twice as thick moved two stacks' changes by 0.05 eV (14 and 10%). Faces of nearly the same energy can have very different barriers, and the search can miss a lower one. Between HfO₂, Hf₀.₅Zr₀.₅O₂ and ZrO₂ on one electrode, beyond the usual shift between those films, 30% of the barriers differed by over 0.25 eV (14% of their mean), and the worst by 2.5 eV, which can reverse the change on switching. So such a difference may come from the face that was found, and not from the film or electrode."], "members": [{"member": "Pt(111)", "note": "Its cell has 25 Å², with an electrode strained by up to 3%. It has doubts on a distorted electrode.", "r²SCAN+rVV10": 0.96}, {"member": "Ru(0001)", "note": "Its cell has 25 Å², with an electrode strained by up to 1%. The film is reconstructed at the face that the polarisation points towards, which can move a barrier by several tenths of an eV. It has doubts on the k-mesh and a band edge that may pin a lower method.", "r²SCAN+rVV10": 0.94}, {"member": "Ti-ended TiN(111)", "note": "Its cell has 25 Å², with an electrode strained by up to 4%. The film is reconstructed at the face that the polarisation points towards, which can move a barrier by several tenths of an eV. It has doubts on spin.", "r²SCAN+rVV10": 1.0}]}, {"quantity": "the downward polarisation in the film's middle, as a share of the bulk's at the same strain, after relaxing from the downward state", "methods_and_checks": ["Each is a shorted, periodic stack at 0 K, relaxed in r²SCAN+rVV10 in VASP from one domain, with interfaces that the learned potential PET-MAD proposed. The other methods are single points on that structure. The electrodes are strained onto the film, by amounts and in cells that can differ between members. An alloy is one ordered arrangement. A stack with an electrode of pure Fe, Co or Ni has collinear spin, and any other has no spin, even if it's magnetic. The barriers' changes on switching also miss our mark. Eight are a mean of 0.7 eV (130%) from measured ones, which is worse than guessing no change. SrRuO₃'s screening length on BaTiO₃ is 2.1 and 3.4 times two measured ones. An electrode twice as thick moved two stacks' changes by 0.05 eV (14 and 10%). Faces of nearly the same energy can have very different barriers, and the search can miss a lower one. Between HfO₂, Hf₀.₅Zr₀.₅O₂ and ZrO₂ on one electrode, beyond the usual shift between those films, 30% of the barriers differed by over 0.25 eV (14% of their mean), and the worst by 2.5 eV, which can reverse the change on switching. So such a difference may come from the face that was found, and not from the film or electrode."], "members": [{"member": "Pt(111)", "note": "Its cell has 25 Å², with an electrode strained by up to 3%. It has doubts on a distorted electrode.", "r²SCAN+rVV10": 1.01}, {"member": "Ru(0001)", "note": "Its cell has 25 Å², with an electrode strained by up to 1%. The film is reconstructed at the face that the polarisation points towards, which can move a barrier by several tenths of an eV. It has doubts on the k-mesh and a band edge that may pin a lower method.", "r²SCAN+rVV10": 1.02}, {"member": "Ti-ended TiN(111)", "note": "Its cell has 25 Å², with an electrode strained by up to 4%. The film is reconstructed at the face that the polarisation points towards, which can move a barrier by several tenths of an eV. It has doubts on spin.", "r²SCAN+rVV10": 1.02}]}, {"quantity": "the top electrode's electron barrier with the polarisation pointing away from it, less that with it pointing towards it, in eV", "methods_and_checks": ["Each is a shorted, periodic stack at 0 K, relaxed in r²SCAN+rVV10 in VASP from one domain, with interfaces that the learned potential PET-MAD proposed. The other methods are single points on that structure. The electrodes are strained onto the film, by amounts and in cells that can differ between members. An alloy is one ordered arrangement. A stack with an electrode of pure Fe, Co or Ni has collinear spin, and any other has no spin, even if it's magnetic. A barrier is the distance from the Fermi level to the film's band edge, extrapolated to its outermost cations along the straight line of the electrostatic potential at its middle's atoms, whose slope is the field. In a polar (001) fluorite that line is fitted with a tail from each face, which falls to 31% a plane, so its field is the one that the middle would have without the faces' distortions. A cubic electrode on a perovskite starts from one registry in both polarities, and otherwise each polarity has its own lowest interfaces. A change in their bonding can outweigh the imperfect screening, and reverse the sign. The barriers' changes on switching also miss our mark. Eight are a mean of 0.7 eV (130%) from measured ones, which is worse than guessing no change. SrRuO₃'s screening length on BaTiO₃ is 2.1 and 3.4 times two measured ones. An electrode twice as thick moved two stacks' changes by 0.05 eV (14 and 10%). Faces of nearly the same energy can have very different barriers, and the search can miss a lower one. Between HfO₂, Hf₀.₅Zr₀.₅O₂ and ZrO₂ on one electrode, beyond the usual shift between those films, 30% of the barriers differed by over 0.25 eV (14% of their mean), and the worst by 2.5 eV, which can reverse the change on switching. So such a difference may come from the face that was found, and not from the film or electrode."], "members": [{"member": "Pt(111)", "note": "Its cell has 25 Å², with an electrode strained by up to 3%. It has doubts on a distorted electrode.", "r²SCAN+rVV10": 1.49, "PBEsol": 1.34, "LDA": 1.37, "RPBE": 1.35, "TASK": 1.76}, {"member": "Ru(0001)", "note": "Its cell has 25 Å², with an electrode strained by up to 1%. The film is reconstructed at the face that the polarisation points towards, which can move a barrier by several tenths of an eV. It has doubts on the k-mesh and a band edge that may pin a lower method.", "r²SCAN+rVV10": 1.95, "PBEsol": 1.74, "LDA": 1.78, "RPBE": 1.82, "TASK": 2.14}, {"member": "Ti-ended TiN(111)", "note": "Its cell has 25 Å², with an electrode strained by up to 4%. The film is reconstructed at the face that the polarisation points towards, which can move a barrier by several tenths of an eV. It has doubts on spin.", "r²SCAN+rVV10": -0.7, "PBEsol": -0.64, "LDA": -0.64, "RPBE": -0.65, "TASK": -0.79}], "agreement": {"margin": 0.05, "all methods": {"on_each_member's_sign": {"agree": 3, "disagree": 0}, "on_each_pair's_order": {"agree": 3, "disagree": 0}}, "PBEsol against r²SCAN+rVV10": {"on_each_member's_sign": {"agree": 3, "disagree": 0}, "on_each_pair's_order": {"agree": 3, "disagree": 0}, "mean_difference": -0.1, "mean_absolute_difference_as_percent_of_the_mean_size": 10.1, "mean_absolute_difference_in_changes_between_members_as_percent_of_their_mean_size": 10.2}, "LDA against r²SCAN+rVV10": {"on_each_member's_sign": {"agree": 3, "disagree": 0}, "on_each_pair's_order": {"agree": 3, "disagree": 0}, "mean_difference": -0.0767, "mean_absolute_difference_as_percent_of_the_mean_size": 8.5, "mean_absolute_difference_in_changes_between_members_as_percent_of_their_mean_size": 8.7}, "RPBE against r²SCAN+rVV10": {"on_each_member's_sign": {"agree": 3, "disagree": 0}, "on_each_pair's_order": {"agree": 3, "disagree": 0}, "mean_difference": -0.0733, "mean_absolute_difference_as_percent_of_the_mean_size": 7.7, "mean_absolute_difference_in_changes_between_members_as_percent_of_their_mean_size": 7.2}, "TASK against r²SCAN+rVV10": {"on_each_member's_sign": {"agree": 3, "disagree": 0}, "on_each_pair's_order": {"agree": 3, "disagree": 0}, "mean_difference": 0.123, "mean_absolute_difference_as_percent_of_the_mean_size": 13.3, "mean_absolute_difference_in_changes_between_members_as_percent_of_their_mean_size": 13.6}}}, {"quantity": "the top electrode's effective screening length, in Å", "methods_and_checks": ["Each is a shorted, periodic stack at 0 K, relaxed in r²SCAN+rVV10 in VASP from one domain, with interfaces that the learned potential PET-MAD proposed. The other methods are single points on that structure. The electrodes are strained onto the film, by amounts and in cells that can differ between members. An alloy is one ordered arrangement. A stack with an electrode of pure Fe, Co or Ni has collinear spin, and any other has no spin, even if it's magnetic. A barrier is the distance from the Fermi level to the film's band edge, extrapolated to its outermost cations along the straight line of the electrostatic potential at its middle's atoms, whose slope is the field. In a polar (001) fluorite that line is fitted with a tail from each face, which falls to 31% a plane, so its field is the one that the middle would have without the faces' distortions. The effective screening length is ε₀ times the barrier's change on switching, over the displacement field's. A cubic electrode on a perovskite starts from one registry in both polarities, and otherwise each polarity has its own lowest interfaces. A change in their bonding can outweigh the imperfect screening, and reverse the sign. The barriers' changes on switching also miss our mark. Eight are a mean of 0.7 eV (130%) from measured ones, which is worse than guessing no change. SrRuO₃'s screening length on BaTiO₃ is 2.1 and 3.4 times two measured ones. An electrode twice as thick moved two stacks' changes by 0.05 eV (14 and 10%). Faces of nearly the same energy can have very different barriers, and the search can miss a lower one. Between HfO₂, Hf₀.₅Zr₀.₅O₂ and ZrO₂ on one electrode, beyond the usual shift between those films, 30% of the barriers differed by over 0.25 eV (14% of their mean), and the worst by 2.5 eV, which can reverse the change on switching. So such a difference may come from the face that was found, and not from the film or electrode."], "members": [{"member": "Pt(111)", "note": "Its cell has 25 Å², with an electrode strained by up to 3%. It has doubts on a distorted electrode.", "r²SCAN+rVV10": 0.05}, {"member": "Ru(0001)", "note": "Its cell has 25 Å², with an electrode strained by up to 1%. The film is reconstructed at the face that the polarisation points towards, which can move a barrier by several tenths of an eV. It has doubts on the k-mesh and a band edge that may pin a lower method.", "r²SCAN+rVV10": 0.066}, {"member": "Ti-ended TiN(111)", "note": "Its cell has 25 Å², with an electrode strained by up to 4%. The film is reconstructed at the face that the polarisation points towards, which can move a barrier by several tenths of an eV. It has doubts on spin.", "r²SCAN+rVV10": -0.022}]}, {"quantity": "the built-in voltage, as the top's electron barrier less the bottom's at no displacement field, in V", "methods_and_checks": ["Each is a shorted, periodic stack at 0 K, relaxed in r²SCAN+rVV10 in VASP from one domain, with interfaces that the learned potential PET-MAD proposed. The other methods are single points on that structure. The electrodes are strained onto the film, by amounts and in cells that can differ between members. An alloy is one ordered arrangement. A stack with an electrode of pure Fe, Co or Ni has collinear spin, and any other has no spin, even if it's magnetic. A barrier is the distance from the Fermi level to the film's band edge, extrapolated to its outermost cations along the straight line of the electrostatic potential at its middle's atoms, whose slope is the field. In a polar (001) fluorite that line is fitted with a tail from each face, which falls to 31% a plane, so its field is the one that the middle would have without the faces' distortions. The four built-in voltages that we checked against measurements were a mean of 1.3 V (about 190%) off, and two had the wrong sign. Faces of nearly the same energy can have very different barriers, and the search can miss a lower one. Between HfO₂, Hf₀.₅Zr₀.₅O₂ and ZrO₂ on one electrode, beyond the usual shift between those films, 30% of the barriers differed by over 0.25 eV (14% of their mean), and the worst by 2.5 eV, which can reverse the change on switching. So such a difference may come from the face that was found, and not from the film or electrode."], "members": [{"member": "Pt(111)", "note": "Its cell has 25 Å², with an electrode strained by up to 3%. It has doubts on a distorted electrode.", "r²SCAN+rVV10": -1.3, "PBEsol": -1.19, "LDA": -1.21, "RPBE": -1.19, "TASK": -1.53}, {"member": "Ru(0001)", "note": "Its cell has 25 Å², with an electrode strained by up to 1%. The film is reconstructed at the face that the polarisation points towards, which can move a barrier by several tenths of an eV. It has doubts on the k-mesh and a band edge that may pin a lower method.", "r²SCAN+rVV10": -1.69, "PBEsol": -1.56, "LDA": -1.58, "RPBE": -1.59, "TASK": -1.86}, {"member": "Ti-ended TiN(111)", "note": "Its cell has 25 Å², with an electrode strained by up to 4%. The film is reconstructed at the face that the polarisation points towards, which can move a barrier by several tenths of an eV. It has doubts on spin.", "r²SCAN+rVV10": -0.73, "PBEsol": -0.75, "LDA": -0.78, "RPBE": -0.72, "TASK": -0.74}], "agreement": {"margin": 0.05, "all methods": {"on_each_member's_sign": {"agree": 3, "disagree": 0}, "on_each_pair's_order": {"agree": 3, "disagree": 0}}, "PBEsol against r²SCAN+rVV10": {"on_each_member's_sign": {"agree": 3, "disagree": 0}, "on_each_pair's_order": {"agree": 3, "disagree": 0}, "mean_difference": 0.0733, "mean_absolute_difference_as_percent_of_the_mean_size": 7.0, "mean_absolute_difference_in_changes_between_members_as_percent_of_their_mean_size": 15.6}, "LDA against r²SCAN+rVV10": {"on_each_member's_sign": {"agree": 3, "disagree": 0}, "on_each_pair's_order": {"agree": 3, "disagree": 0}, "mean_difference": 0.05, "mean_absolute_difference_as_percent_of_the_mean_size": 6.7, "mean_absolute_difference_in_changes_between_members_as_percent_of_their_mean_size": 16.7}, "RPBE against r²SCAN+rVV10": {"on_each_member's_sign": {"agree": 3, "disagree": 0}, "on_each_pair's_order": {"agree": 3, "disagree": 0}, "mean_difference": 0.0733, "mean_absolute_difference_as_percent_of_the_mean_size": 5.9, "mean_absolute_difference_in_changes_between_members_as_percent_of_their_mean_size": 10.4}, "TASK against r²SCAN+rVV10": {"on_each_member's_sign": {"agree": 3, "disagree": 0}, "on_each_pair's_order": {"agree": 3, "disagree": 0}, "mean_difference": -0.137, "mean_absolute_difference_as_percent_of_the_mean_size": 11.0, "mean_absolute_difference_in_changes_between_members_as_percent_of_their_mean_size": 22.9}}}, {"quantity": "the energy polarised upwards less downwards, in J/m²", "methods_and_checks": ["Each is a shorted, periodic stack at 0 K, relaxed in r²SCAN+rVV10 in VASP from one domain, with interfaces that the learned potential PET-MAD proposed. The other methods are single points on that structure. The electrodes are strained onto the film, by amounts and in cells that can differ between members. An alloy is one ordered arrangement. A stack with an electrode of pure Fe, Co or Ni has collinear spin, and any other has no spin, even if it's magnetic. These energies have no measured values to be checked against. Faces of nearly the same energy can have very different barriers, and the search can miss a lower one. Between HfO₂, Hf₀.₅Zr₀.₅O₂ and ZrO₂ on one electrode, beyond the usual shift between those films, 30% of the barriers differed by over 0.25 eV (14% of their mean), and the worst by 2.5 eV, which can reverse the change on switching. So such a difference may come from the face that was found, and not from the film or electrode."], "members": [{"member": "Pt(111)", "note": "Its cell has 25 Å², with an electrode strained by up to 3%. It has doubts on a distorted electrode.", "r²SCAN+rVV10": 0.83, "PBEsol": 0.73, "LDA": 0.67, "RPBE": 0.91}, {"member": "Ru(0001)", "note": "Its cell has 25 Å², with an electrode strained by up to 1%. The film is reconstructed at the face that the polarisation points towards, which can move a barrier by several tenths of an eV. It has doubts on the k-mesh and a band edge that may pin a lower method.", "r²SCAN+rVV10": 0.3, "PBEsol": 0.36, "LDA": 0.28, "RPBE": 0.42}, {"member": "Ti-ended TiN(111)", "note": "Its cell has 25 Å², with an electrode strained by up to 4%. The film is reconstructed at the face that the polarisation points towards, which can move a barrier by several tenths of an eV. It has doubts on spin.", "r²SCAN+rVV10": 0.12, "PBEsol": 0.14, "LDA": 0.16, "RPBE": -0.04}], "agreement": {"margin": 0.03, "all methods": {"on_each_member's_sign": {"agree": 2, "disagree": 1}, "on_each_pair's_order": {"agree": 3, "disagree": 0}}, "PBEsol against r²SCAN+rVV10": {"on_each_member's_sign": {"agree": 3, "disagree": 0}, "on_each_pair's_order": {"agree": 3, "disagree": 0}, "mean_difference": -0.00667, "mean_absolute_difference_as_percent_of_the_mean_size": 14.4, "mean_absolute_difference_in_changes_between_members_as_percent_of_their_mean_size": 22.5}, "LDA against r²SCAN+rVV10": {"on_each_member's_sign": {"agree": 3, "disagree": 0}, "on_each_pair's_order": {"agree": 3, "disagree": 0}, "mean_difference": -0.0467, "mean_absolute_difference_as_percent_of_the_mean_size": 17.6, "mean_absolute_difference_in_changes_between_members_as_percent_of_their_mean_size": 28.2}, "RPBE against r²SCAN+rVV10": {"on_each_member's_sign": {"agree": 2, "disagree": 1}, "on_each_pair's_order": {"agree": 3, "disagree": 0}, "mean_difference": 0.0133, "mean_absolute_difference_as_percent_of_the_mean_size": 28.8, "mean_absolute_difference_in_changes_between_members_as_percent_of_their_mean_size": 39.4}}}, {"quantity": "the energy of the change, with the film polarised upwards, in eV for each atom or OH added, removed or replaced, against the gases' molecules", "methods_and_checks": ["Each is a shorted, periodic stack at 0 K, relaxed in r²SCAN+rVV10 in VASP from one domain, with interfaces that the learned potential PET-MAD proposed. The other methods are single points on that structure. The electrodes are strained onto the film, by amounts and in cells that can differ between members. An alloy is one ordered arrangement. A stack with an electrode of pure Fe, Co or Ni has collinear spin, and any other has no spin, even if it's magnetic. These energies have no measured values to be checked against. Faces of nearly the same energy can have very different barriers, and the search can miss a lower one. Between HfO₂, Hf₀.₅Zr₀.₅O₂ and ZrO₂ on one electrode, beyond the usual shift between those films, 30% of the barriers differed by over 0.25 eV (14% of their mean), and the worst by 2.5 eV, which can reverse the change on switching. So such a difference may come from the face that was found, and not from the film or electrode."], "members": [{"member": "Pt(111)", "note": "Its cell has 25 Å², with an electrode strained by up to 3%. It has doubts on a distorted electrode.", "r²SCAN+rVV10": 3.1, "PBEsol": 2.88, "LDA": 3.21, "RPBE": 2.29}, {"member": "Ru(0001)", "note": "Its cell has 25 Å², with an electrode strained by up to 1%. The film is reconstructed at the face that the polarisation points towards, which can move a barrier by several tenths of an eV. It has doubts on the k-mesh and a band edge that may pin a lower method.", "r²SCAN+rVV10": 3.45, "PBEsol": 3.11, "LDA": 3.42, "RPBE": 2.74}, {"member": "Ti-ended TiN(111)", "note": "Its cell has 25 Å², with an electrode strained by up to 4%. The film is reconstructed at the face that the polarisation points towards, which can move a barrier by several tenths of an eV. It has doubts on spin.", "r²SCAN+rVV10": 4.3, "PBEsol": 3.68, "LDA": 4.13, "RPBE": 3.14}], "agreement": {"margin": 0.05, "all methods": {"on_each_member's_sign": {"agree": 3, "disagree": 0}, "on_each_pair's_order": {"agree": 3, "disagree": 0}}, "PBEsol against r²SCAN+rVV10": {"on_each_member's_sign": {"agree": 3, "disagree": 0}, "on_each_pair's_order": {"agree": 3, "disagree": 0}, "mean_difference": -0.393, "mean_absolute_difference_as_percent_of_the_mean_size": 10.9, "mean_absolute_difference_in_changes_between_members_as_percent_of_their_mean_size": 33.3}, "LDA against r²SCAN+rVV10": {"on_each_member's_sign": {"agree": 3, "disagree": 0}, "on_each_pair's_order": {"agree": 3, "disagree": 0}, "mean_difference": -0.03, "mean_absolute_difference_as_percent_of_the_mean_size": 2.9, "mean_absolute_difference_in_changes_between_members_as_percent_of_their_mean_size": 23.3}, "RPBE against r²SCAN+rVV10": {"on_each_member's_sign": {"agree": 3, "disagree": 0}, "on_each_pair's_order": {"agree": 3, "disagree": 0}, "mean_difference": -0.893, "mean_absolute_difference_as_percent_of_the_mean_size": 24.7, "mean_absolute_difference_in_changes_between_members_as_percent_of_their_mean_size": 37.5}}}, {"quantity": "the energy of the change, with the film polarised downwards, in eV for each atom or OH added, removed or replaced, against the gases' molecules", "methods_and_checks": ["Each is a shorted, periodic stack at 0 K, relaxed in r²SCAN+rVV10 in VASP from one domain, with interfaces that the learned potential PET-MAD proposed. The other methods are single points on that structure. The electrodes are strained onto the film, by amounts and in cells that can differ between members. An alloy is one ordered arrangement. A stack with an electrode of pure Fe, Co or Ni has collinear spin, and any other has no spin, even if it's magnetic. These energies have no measured values to be checked against. Faces of nearly the same energy can have very different barriers, and the search can miss a lower one. Between HfO₂, Hf₀.₅Zr₀.₅O₂ and ZrO₂ on one electrode, beyond the usual shift between those films, 30% of the barriers differed by over 0.25 eV (14% of their mean), and the worst by 2.5 eV, which can reverse the change on switching. So such a difference may come from the face that was found, and not from the film or electrode."], "members": [{"member": "Pt(111)", "note": "Its cell has 25 Å², with an electrode strained by up to 3%. It has doubts on a distorted electrode.", "r²SCAN+rVV10": 1.8, "PBEsol": 1.75, "LDA": 2.16, "RPBE": 0.86}, {"member": "Ru(0001)", "note": "Its cell has 25 Å², with an electrode strained by up to 1%. The film is reconstructed at the face that the polarisation points towards, which can move a barrier by several tenths of an eV. It has doubts on the k-mesh and a band edge that may pin a lower method.", "r²SCAN+rVV10": 2.99, "PBEsol": 2.55, "LDA": 2.98, "RPBE": 2.09}, {"member": "Ti-ended TiN(111)", "note": "Its cell has 25 Å², with an electrode strained by up to 4%. The film is reconstructed at the face that the polarisation points towards, which can move a barrier by several tenths of an eV. It has doubts on spin.", "r²SCAN+rVV10": 4.12, "PBEsol": 3.46, "LDA": 3.88, "RPBE": 3.2}], "agreement": {"margin": 0.05, "all methods": {"on_each_member's_sign": {"agree": 3, "disagree": 0}, "on_each_pair's_order": {"agree": 3, "disagree": 0}}, "PBEsol against r²SCAN+rVV10": {"on_each_member's_sign": {"agree": 3, "disagree": 0}, "on_each_pair's_order": {"agree": 3, "disagree": 0}, "mean_difference": -0.383, "mean_absolute_difference_as_percent_of_the_mean_size": 12.9, "mean_absolute_difference_in_changes_between_members_as_percent_of_their_mean_size": 26.3}, "LDA against r²SCAN+rVV10": {"on_each_member's_sign": {"agree": 3, "disagree": 0}, "on_each_pair's_order": {"agree": 3, "disagree": 0}, "mean_difference": 0.0367, "mean_absolute_difference_as_percent_of_the_mean_size": 6.8, "mean_absolute_difference_in_changes_between_members_as_percent_of_their_mean_size": 25.9}, "RPBE against r²SCAN+rVV10": {"on_each_member's_sign": {"agree": 3, "disagree": 0}, "on_each_pair's_order": {"agree": 3, "disagree": 0}, "mean_difference": -0.92, "mean_absolute_difference_as_percent_of_the_mean_size": 31.0, "mean_absolute_difference_in_changes_between_members_as_percent_of_their_mean_size": 1.7}}}]}